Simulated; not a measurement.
{"formula": "SrZnSbF", "space_group": "P4/nmm", "property": "Raman spectrum", "method": {"name": "harmonic modes at Γ, from force constants and Raman tensors by perturbation theory in r²SCAN, with Placzek's formula for a powder's areas at 532 nm and 300 K, off resonance", "program": "The DFT code, with our own scripts for the modes, their symmetries and their areas", "known_error": "In our tests on 40 insulators, half of 110 measured Raman lines were met within 1.4%, and nine in ten within 7%."}, "notes": ["Strongest means of largest area. Widths aren't calculated, and a narrow line may stand taller.", "Only a few kinds of bond are examined in naming a mode's motion, so it may also stretch others.", "The values leave out spin–orbit coupling.", "The remaining notes are on the crystal's structure and ground state.", "With spin–orbit coupling a gap in r²SCAN is usually too narrow, so it needn't be nearer the real one than the gap without."], "caution": "Some of these results are doubtful; see the notes after them.", "structure": {"origin_choice": 2, "cell": {"a": 4.296, "c": 9.467}, "sites": [["Sr", "2c", 0.25, 0.25, 0.3619], ["Zn", "2a", 0.75, 0.25, 0], ["Sb", "2c", 0.25, 0.25, 0.8227], ["F", "2b", 0.75, 0.25, 0.5]], "relaxed_in": "r²SCAN", "starting_structure": "a calculated one from the Materials Project"}, "values": {"lines_allowed_by_symmetry": 8, "strongest_line_cm-1": null, "strongest_line_percent_of_area": null, "strongest_line_efficiency_1e-9_per_cm_per_sr": null, "total_efficiency_1e-9_per_cm_per_sr": null, "lines": [{"frequency_cm-1": 40, "symmetry": "Eg", "area_percent_of_strongest": null, "kinetic_energy_and_motion": "Sb 69%, Zn 26%"}, {"frequency_cm-1": 115, "symmetry": "Eg", "area_percent_of_strongest": null, "kinetic_energy_and_motion": "Sr 90%"}, {"frequency_cm-1": 119, "symmetry": "B1g", "area_percent_of_strongest": null, "kinetic_energy_and_motion": "Zn 100%"}, {"frequency_cm-1": 137, "symmetry": "A1g", "area_percent_of_strongest": null, "kinetic_energy_and_motion": "Sb 60%, Sr 40%"}, {"frequency_cm-1": 151, "symmetry": "Eg", "area_percent_of_strongest": null, "kinetic_energy_and_motion": "Zn 67%, Sb 30%"}, {"frequency_cm-1": 155, "symmetry": "A1g", "area_percent_of_strongest": null, "kinetic_energy_and_motion": "Sr 60%, Sb 40%"}, {"frequency_cm-1": 216, "symmetry": "B1g", "area_percent_of_strongest": null, "kinetic_energy_and_motion": "F 100%; stretches Sr–F"}, {"frequency_cm-1": 263, "symmetry": "Eg", "area_percent_of_strongest": null, "kinetic_energy_and_motion": "F 98%; stretches Sr–F"}], "optical_modes_by_where_symmetry_allows_them": {"Raman": "2A1g + 2B1g + 4Eg", "infrared": "3A2u + 3Eu"}, "mean_electronic_permittivity": null}, "ground_state": {"method": "r²SCAN", "program": "dft", "energy_above_hull_meV_per_atom": 0, "magnetic_order": "none"}, "notes_on_the_results": {"notes": ["In r²SCAN the crystal has almost no gap, so any laser would be in resonance.", "In r²SCAN the least direct gap is only 0.17 eV, under our limit of 0.7 eV, below which a response of third order depends strongly on the gap, and may not be converged. So the lines' areas, the permittivity and any longitudinal frequency are unsettled, and nothing that rests on them counts as a value.", "Its lines under 50 cm⁻¹ aren't counted among the strongest, in the shares or in the efficiencies. They lie close to the laser's own line, and their areas go nearly as the inverse square of an unsure frequency. As calculated, and in percent of the strongest line above 50 cm⁻¹, the area is 83 at 40 cm⁻¹.", "By the unsettled areas, the line of largest area above 50 cm⁻¹, at 216 cm⁻¹ and of symmetry B1g, has an efficiency of 612 × 10⁻⁹ per cm and steradian, and 40% of the area of all the lines above 50 cm⁻¹. Together, they have 1546 × 10⁻⁹ per cm and steradian.", "The line at 137 cm⁻¹ is 79% as strong as the strongest, so the calculation's error could make them change places.", "In the vibration at 216 cm⁻¹, with the largest move of an atom taken as 0.1 Å, the first-order changes of length include −0.05 to +0.05 Å for Sr–F (2.51 Å long).", "With a least direct gap of only 0.17 eV in r²SCAN, the Raman strengths are rough, and in our test a gap of 1.2 eV gave ZnO the wrong strongest line. They grow fast as a gap narrows, so any error in the gap shows in them, and a laser of 2.33 eV that is near the real gap, or above it, gives other strengths, by resonance.", "A separate calculation of its harmonic spectrum, by frozen waves, found no imaginary mode at its own wavevectors.", "The remaining notes are on the crystal's structure and ground state.", "In r²SCAN, a gap as narrow as this crystal's is often half the real one, or less."]}, "run_times": {"this_property": ["r²SCAN DFPT Γ-point phonons with their ground state, 2 runs (8 atoms): 19 s (216 k-points) and 58 s (968 k-points) on 16 vCPUs (AMD EPYC).", "r²SCAN DFPT Raman tensors and χ⁽²⁾ with their ground state (8 atoms, 108 k-points, 1,575-point k-mesh for the density and further k-points of its own for the field's response): 5.9 min on 16 vCPUs (AMD EPYC).", "Together these used 1.9 vCPU-hours."]}}